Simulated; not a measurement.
{"formula": "LaNbRu2", "space_group": "P4/mmm", "property": "Bader charges", "method": {"name": "r²SCAN, with Bader's analysis of the density", "program": "our DFT code", "known_error": "In our tests on over 100 crystals, our DFT code's and VASP's mean charges of an element differed by 0.01 e in the median, and by about 0.3 e at most, in perchlorates, where our DFT code's match a calculation with all the electrons."}, "notes": ["A Bader charge is not an oxidation state: in a salt it's usually smaller, and in an alloy it also counts how the atoms share the space.", "Our own script averages the atoms' charges, and gives any maximum of the density on a bond between two like atoms of a non-metal or metalloid to those atoms.", "Electrons between the atoms, as in an electride, count as an atom's unless the density has a maximum there."], "values": {"mean_charges_e": {"La": 1.08, "Nb": 1.25, "Ru": -1.17}, "mean_basin_volumes_Å3": {"La": 20.4, "Nb": 13.1, "Ru": 20.8}}, "structure": {"cell": {"a": 3.191, "c": 7.375}, "sites": [["La", "1a", 0, 0, 0], ["Nb", "1b", 0, 0, 0.5], ["Ru", "2h", 0.5, 0.5, 0.3008]], "relaxed_in": "r²SCAN", "starting_structure": "a calculated one from the Alexandria database"}, "ground_state": {"method": "r²SCAN", "program": "our DFT code", "energy_above_hull_meV_per_atom": 104, "magnetic_order": "none"}, "run_times": {"this_property": ["Our DFT code, r²SCAN single point with Bader charges (4 atoms, 2,700 k-points): 13 s on 4 vCPUs (AMD EPYC)."]}}